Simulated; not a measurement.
{"formula": "KPbAsCl6", "space_group": "P312", "property": "electric field gradients and quadrupole couplings", "method": {"name": "r²SCAN+rVV10", "program": "dft", "known_error": "In our tests on 74 crystals, 83 quadrupole couplings of various elements lay typically 10% from the measured ones, and within 25% four times in five, though small ones can be far off."}, "notes": ["The gradients are for atoms at rest. Vzz is the tensor's principal value of largest size. A coupling is the size of eQVzz/h, for the isotope's tabulated quadrupole moment Q (Stone, IAEA, INDC(NDS)-0833, 2021).", "Spin–orbit coupling is left out, which can move the gradients at and beside Pb. In our tests it moved some heavy elements' by next to nothing, and Bi's in Bi₂Se₃ by over half.", "We haven't compared a gradient at Pb with measurement, so the known error doesn't cover it.", "The remaining notes are on the crystal's structure and ground state.", "Without spin–orbit coupling, the gap in r²SCAN+rVV10 of a halide of Tl or Pb is typically about 10% too narrow.", "With spin–orbit coupling a gap in r²SCAN+rVV10 is usually too narrow, so it needn't be nearer the real one than the gap without."], "structure": {"cell": {"a": 7.035, "c": 6.404}, "sites": [["K", "1a", 0, 0, 0], ["Pb", "1d", "1/3", "2/3", 0.5], ["As", "1f", "2/3", "1/3", 0.5], ["Cl", "6l", 0.3843, 0.0405, 0.7318]], "relaxed_in": "r²SCAN+rVV10", "starting_structure": "a calculated one from the Alexandria database"}, "values": {"sites": {"K": {"Vzz_1e21_V_per_m2": -0.054, "asymmetry": 0.0, "isotope": "39K", "quadrupole_coupling_size_MHz": 0.079, "highest_NQR_line_MHz": 0.04}, "Pb": {"Vzz_1e21_V_per_m2": 7.67, "asymmetry": 0.0}, "As": {"Vzz_1e21_V_per_m2": 0.36, "asymmetry": 0.0, "isotope": "75As", "quadrupole_coupling_size_MHz": 2.71, "highest_NQR_line_MHz": 1.35}, "Cl": {"Vzz_1e21_V_per_m2": 11.8, "asymmetry": 0.65, "Vzz_axis": "towards a neighbouring As", "isotope": "35Cl", "quadrupole_coupling_size_MHz": 23.3, "highest_NQR_line_MHz": 12.4}}}, "ground_state": {"method": "r²SCAN+rVV10", "program": "dft", "energy_above_hull_meV_per_atom": 86, "magnetic_order": "none"}, "notes_on_the_results": {"notes": ["By Löwdin's projections, Cl's p orbital along the axis of Vzz holds 1.67 electrons, and the two across it 1.89 each on average. These counts move charge from anions to cations, so they compare only between sites with like neighbours, and to about 0.03 electron. In our tests such counts followed large changes of a gradient, but not always those of about 10%."]}, "run_times": {"this_property": ["r²SCAN+rVV10 single point with electric field gradients (9 atoms, 150 k-points): 33 s on 4 vCPUs (Intel Xeon).", "r²SCAN+rVV10 single point (9 atoms, 150 k-points): 36 s on 4 vCPUs (Intel Xeon).", "Together these used 4.6 vCPU-minutes."]}}